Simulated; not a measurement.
{"formula": "Pb6WO6(BO3)2", "space_group": "Cmcm", "property": "electric field gradients and quadrupole couplings", "method": {"name": "r²SCAN+rVV10", "program": "dft", "known_error": "In our tests on 74 crystals, 83 quadrupole couplings of various elements lay typically 10% from the measured ones, and within 25% four times in five, though small ones can be far off."}, "notes": ["The gradients are for atoms at rest. Vzz is the tensor's principal value of largest size. A coupling is the size of eQVzz/h, for the isotope's tabulated quadrupole moment Q (Stone, IAEA, INDC(NDS)-0833, 2021). A site's number counts its element's sites in the structure's order.", "Spin–orbit coupling is left out, which can move the gradients at and beside Pb and W. In our tests it moved some heavy elements' by next to nothing, and Bi's in Bi₂Se₃ by over half.", "The remaining notes are on the crystal's structure and ground state.", "The gap in r²SCAN+rVV10 is typically 20 to 30% too narrow, by our tests.", "With spin–orbit coupling a gap in r²SCAN+rVV10 is usually too narrow, so it needn't be nearer the real one than the gap without."], "caution": "Some of these results are doubtful; see the notes after them.", "values": {"sites": {"Pb1": {"Vzz_1e21_V_per_m2": -15.3, "asymmetry": 0.43}, "Pb2": {"Vzz_1e21_V_per_m2": -50.6, "asymmetry": 0.26}, "W": {"Vzz_1e21_V_per_m2": 8.85, "asymmetry": 0.24}, "B": {"Vzz_1e21_V_per_m2": 2.65, "asymmetry": 0.11, "Vzz_axis": "at 89° to its shortest bond (to O)", "isotope": "11B", "quadrupole_coupling_size_MHz": 2.6, "highest_NQR_line_MHz": 1.3}, "O1": {"Vzz_1e21_V_per_m2": -8.19, "asymmetry": 0.3, "isotope": "17O", "quadrupole_coupling_size_MHz": 5.07, "highest_NQR_line_MHz": 1.49}, "O2": {"Vzz_1e21_V_per_m2": -0.86, "asymmetry": 0.91, "isotope": "17O", "quadrupole_coupling_size_MHz": 0.535, "highest_NQR_line_MHz": 0.144}, "O3": {"Vzz_1e21_V_per_m2": 1.29, "asymmetry": 0.36, "isotope": "17O", "quadrupole_coupling_size_MHz": 0.799, "highest_NQR_line_MHz": 0.234}, "O4": {"Vzz_1e21_V_per_m2": -5.78, "asymmetry": 0.19, "isotope": "17O", "quadrupole_coupling_size_MHz": 3.58, "highest_NQR_line_MHz": 1.07}, "O5": {"Vzz_1e21_V_per_m2": 4.03, "asymmetry": 0.82, "isotope": "17O", "quadrupole_coupling_size_MHz": 2.49, "highest_NQR_line_MHz": 0.679}}}, "structure": {"cell": {"a": 18.39, "b": 6.278, "c": 11.723}, "sites": [["Pb", "8g", 0.2075, 0.2013, 0.25], ["Pb", "16h", 0.1042, 0.2618, 0.5915], ["W", "4c", 0, 0.2274, 0.25], ["B", "8e", 0.2467, 0, 0], ["O", "8e", 0.171, 0, 0], ["O", "8f", 0, 0.0656, 0.1254], ["O", "8g", 0.0777, 0.3992, 0.25], ["O", "8g", 0.1455, 0.8747, 0.25], ["O", "16h", 0.2164, 0.443, 0.5972]], "relaxed_in": "r²SCAN+rVV10", "starting_structure": "a calculated one from the Materials Project"}, "ground_state": {"method": "r²SCAN+rVV10", "program": "dft", "energy_above_hull_meV_per_atom": 2, "magnetic_order": "none"}, "notes_on_the_results": {"notes": ["Among the atoms of B, Vzz lies along 2 different directions.", "By Löwdin's projections, B's p orbital along the axis of Vzz holds 0.53 electrons, and the two across it 0.65 each on average. These counts move charge from anions to cations, so they compare only between sites with like neighbours, and to about 0.03 electron. In our tests an imbalance of under 0.2 electron followed the gradient poorly.", "We haven't compared a gradient at Pb1, Pb2 and W with measurement, so the known error doesn't cover it.", "Where the asymmetry is near 1, Vzz's sign and axis say little.", "The remaining notes are on the crystal's structure and ground state.", "The ground state's band edges weren't searched for again with spin–orbit coupling, so its gap with that may be too wide."]}, "run_times": {"this_property": ["r²SCAN+rVV10 single point with electric field gradients (42 atoms, 72 k-points): 26 s on 16 vCPUs (AMD EPYC).", "r²SCAN+rVV10 single point (42 atoms, 72 k-points): 31 s on 16 vCPUs (AMD EPYC).", "Together these used 15 vCPU-minutes."]}}